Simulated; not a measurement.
{"formula": "HfTaSi", "space_group": "I4/mmm", "property": "relaxed structure and formation energy", "method": {"name": "r²SCAN", "program": "dft", "known_error": "On alloys and other crystals with few anions or none in our tests, it missed measured formation enthalpies by 0.05 eV per atom and volumes by 1.5% on average. Its competing phases and elements may have used any of our builds. Put on one zero, their energies agreed within 0.13 meV per atom in nine of ten, but about one magnetic run in fifty ended in another state."}, "notes": ["A learned potential took the relaxation's first steps, and DFT finished it. No distortion of lower symmetry was looked for, except any that an order of spins or orbitals brings, so the crystal may be unstable against one.", "The values with spin–orbit coupling rest on a further run, with no atom moved. All the others leave it out.", "The hull is built from a list of measured and predicted phases of these elements, in the same method. Most of those were relaxed by a learned potential and then loosely by DFT, which in a few left the potential's cell as it was.", "In our tests the cohesive energies of 22 transition metals missed by 0.4 eV per atom on average, and a compound carries its elements' errors in proportion.", "The states at the Fermi level are averaged over about 0.1 eV.", "The formation energy is relative to hcp Hf, bcc Ta and diamond Si."], "values": {"formation_energy_eV_per_atom": -0.704, "energy_above_hull_meV_per_atom": 41, "cohesive_energy_eV_per_atom": 7.03, "band_gap_eV": 0.0, "states_at_fermi_level_per_eV_per_atom": 0.38, "unenhanced_sommerfeld_coefficient_mJ_per_K2_per_mol_of_atoms": 0.9, "density_g_per_cm3": 12.11, "volume_Å3_per_atom": 17.71, "magnetic_order": "none", "formation_energy_with_spin_orbit_eV_per_atom": -0.705, "band_gap_with_spin_orbit_eV": 0.0, "states_at_fermi_level_with_spin_orbit_per_eV_per_atom": 0.4, "dimensions_of_bonding": 3, "is_polar": false, "nearest_neighbours_Å": {"Ta–Ta": 2.7, "Ta–Si": 2.73, "Hf–Si": 2.74}, "neighbours": {"Hf": "5 Si (1 at 2.74 and 4 at 2.78 Å), 4 Ta at 3.22 Å and 4 Hf at 3.43 Å", "Ta": "4 Ta at 2.70 Å, 4 Si at 2.73 Å and 4 Hf at 3.22 Å [distorted cuboctahedron]", "Si": "4 Ta at 2.73 Å and 5 Hf (1 at 2.74 and 4 at 2.78 Å)"}, "shortest_distances_of_other_pairs_Å": {"Si–Si": 3.82}, "lowest_mixture_of_other_formulas": [{"formula": "Hf2TaSi2", "space_group": "P4/mbm", "share_of_atoms": 0.417, "formation_energy_eV_per_atom": -0.84, "structure_is_from": "Alexandria"}, {"formula": "Ta3Si", "space_group": "P4_2/n", "share_of_atoms": 0.333, "formation_energy_eV_per_atom": -0.482, "structure_is_from": "the Materials Project"}, {"formula": "Hf2Si", "space_group": "I4/mcm", "share_of_atoms": 0.25, "formation_energy_eV_per_atom": -0.789, "structure_is_from": "the Materials Project"}], "energy_above_that_mixture_meV_per_atom": 4}, "structure": {"cell": {"a": 3.821, "c": 14.558}, "sites": [["Hf", "4e", 0, 0, 0.1776], ["Ta", "4c", 0, 0.5, 0], ["Si", "4e", 0, 0, 0.3662]], "relaxed_in": "r²SCAN", "before_relaxation": {"source": "a calculated one, made by putting other elements into a structure from the Materials Project or the Crystallography Open Database and relaxing it with the learned potential PET-OMat", "space_group": "I4/mmm", "cell": {"a": 3.838, "c": 14.595}, "sites": [["Hf", "4e", 0, 0, 0.1776], ["Ta", "4c", 0, 0.5, 0], ["Si", "4e", 0, 0, 0.3664]]}}, "notes_on_the_results": {"notes": ["The crystal lies 41 meV per atom above another structure of this formula, one from OQMD in space group Pnma. That structure has a formation energy of −0.745 eV per atom and 17.5 Å³ per atom, and is listed with 12 atoms in its primitive cell. On its own mesh of k-points, that structure's gap is zero in r²SCAN.", "No lower state came from starting with parallel spins."]}, "run_times": {"relaxation_and_ground_state": ["The learned potential PET-MAD, first guess at the structure, which DFT may not use (6 atoms): 18 s on 4 vCPUs (AMD EPYC).", "r²SCAN single point, 5 runs (6 atoms): from 6 s (100 k-points, spin-polarised) to 18 s (400 k-points, spin-polarised, light settings) on 4 vCPUs, summing to 48 s.", "r²SCAN relaxation (6 atoms, 400 k-points, 5 steps): 16 s on 4 vCPUs (Intel Xeon Platinum 8175M).", "r²SCAN single point with band energies (6 atoms, 400 k-points, bands at 184 k-points): 52 s on 4 vCPUs (AMD EPYC 7571).", "r²SCAN single point with density of states (6 atoms, 243 k-points, 1,944-point k-mesh for the density of states): 12 s on 4 vCPUs (Intel Xeon 6975P-C).", "r²SCAN+SOC single point with density of states (6 atoms, 243 k-points, 1,944-point k-mesh for the density of states): 27 s on 4 vCPUs (Intel Xeon 6975P-C).", "Together these used 12 vCPU-minutes."]}}